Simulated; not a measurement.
{"formula": "Ba2PdSe", "space_group": "Cmcm", "property": "band gap", "method": {"name": "HSE06, without phonons or spin–orbit coupling", "program": "dft", "known_error": "In our tests HSE06 closed several narrow gaps, of up to 0.3 eV, and an optical one of 0.75 eV. A zero can also be false where the real crystal has a lower symmetry."}, "notes": ["The calculation keeps the crystal's symmetry, so it could miss a gap that needs orbitals or charges to order, or atoms to pair."], "caution": "The crystal's structure or ground state is in some doubt; see the notes after the results.", "values": {"band_gap_eV": 0.0}, "structure": {"cell": {"a": 4.511, "b": 25.43, "c": 4.677}, "sites": [["Ba", "4c", 0, 0.0613, 0.25], ["Ba", "4c", 0, 0.3179, 0.25], ["Pd", "4c", 0, 0.466, 0.25], ["Se", "4c", 0, 0.1886, 0.25]], "relaxed_in": "r²SCAN+rVV10", "starting_structure": "a calculated one from the Alexandria database"}, "ground_state": {"method": "r²SCAN+rVV10", "program": "dft", "energy_above_hull_meV_per_atom": 54, "band_gap_eV": 0.0, "magnetic_order": "none"}, "notes_on_the_results": {"notes": ["The valence and conduction bands overlap, by at least 0.07 eV.", "The remaining notes are on the crystal's structure and ground state.", "The ground state's bands, in r²SCAN+rVV10, touch or overlap only slightly, and that functional can close a real gap."]}, "run_times": {"this_property": ["HSE06 single point with band energies (8 atoms, 72 k-points, bands at 8 k-points): 28 s on 16 vCPUs (AMD EPYC).", "HSE06 single point (8 atoms, 72 k-points): 17 s on 16 vCPUs (AMD EPYC).", "Together these used 12 vCPU-minutes."]}}